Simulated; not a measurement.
{"formula": "CaSi2B2O8", "space_group": "Pnma", "property": "the electronic and static permittivities, Born charges and optical vibrations at Γ", "method": {"name": "the dielectric response, starting from the crystal as relaxed in r²SCAN+rVV10", "program": "our DFT code", "run_in": "r²SCAN+rVV10", "as_run": ["Our DFT code calculated the response to a field by perturbation theory in r²SCAN, and the vibrations at Γ from displacements in r²SCAN+rVV10, for the relaxed crystal."], "by_quantity": ["birefringence: r²SCAN, of the electrons alone, at long wavelengths; in size", "electronic permittivity: r²SCAN", "refractive index: r²SCAN, of the electrons alone, at long wavelengths"], "in_general": "Perturbation theory gives the electronic permittivity and, except in most magnets, the Born charges. Where it can't take the ground state's functional, another stands in. Harmonic vibrations give the ions' part. Against measurements, r²SCAN's electronic permittivity was typically 5% off (HSE06's 2%), at worst 31% high or 66% low, and the top frequency 3%. Across 120 crystals, r²SCAN's static permittivity was typically 4% off below 20, and 21% above. Our DFT code gives the electrons' response and force constants. A repeat uses VASP. Our own scripts take slopes where runs give only forces or Berry phases, impose symmetry and sum rules, find the modes, and apply Gonze and Lee's formulas."}, "notes": ["Our DFT code calculated the response to a field by perturbation theory in r²SCAN, and the vibrations at Γ from displacements in r²SCAN+rVV10, for the relaxed crystal."], "structure": {"cell": {"a": 7.987, "b": 7.721, "c": 8.746}, "sites": [["Ca", "4c", 0.1173, 0.25, 0.0774], ["Si", "8d", 0.0516, 0.056, 0.6928], ["B", "8d", 0.2435, 0.0797, 0.4203], ["O", "4c", 0.3197, 0.25, 0.4295], ["O", "4c", 0.4823, 0.25, 0.8374], ["O", "8d", 0.102, 0.0797, 0.3145], ["O", "8d", 0.1244, 0.0434, 0.866], ["O", "8d", 0.194, 0.0043, 0.5691]], "relaxed_in": "r²SCAN+rVV10", "starting_structure": "a measured one from the Crystallography Open Database"}, "values": {"electronic_permittivity": "2.71 (in r²SCAN)", "static_permittivity": 6.9, "refractive_index": "1.647 (in r²SCAN)", "birefringence": "0.004 (in r²SCAN)", "lowest_optical_vibration_at_Γ_in_cm⁻¹": 102, "highest_vibration_at_Γ_without_the_longitudinal_shift_in_cm⁻¹": 1181, "highest_vibration_at_Γ_with_the_longitudinal_shift_in_cm⁻¹": 1218}, "notes_on_the_results": {"notes": ["Electronic permittivity ε∞, with the ions held: 2.70 along a, 2.72 along b and 2.72 along c, with a mean of 2.71. Well below the gap and above the vibrations, the mean gives a refractive index of 1.647, and the birefringence is 0.004.", "Born charges in e, as means over directions, with their range over an element's sites: Ca +2.49, Si +3.25, B +2.55, O −1.78 to −1.71.", "Static permittivity, with the ions free and the cell held: 6.80 along a, 7.08 along b and 6.77 along c, with a mean of 6.88. Of the 4.17 that the ions add to the mean, 0.61 comes from the vibration at 204 cm⁻¹ (kinetic energy 77% Ca and 14% O), 0.43 from that at 207 cm⁻¹ (72% Ca and 22% O) and 0.40 from that at 213 cm⁻¹ (77% Ca and 17% O). The lowest vibration that adds 0.1 or more is at 102 cm⁻¹ (73% O and 16% Si), and adds 0.17. The polar vibrations' mean frequency, weighted by what each adds and taken over inverse squares, is 245 cm⁻¹.", "Optical vibrations at Γ, without the longitudinal shift, run from 102 to 1181 cm⁻¹, and number 153. The lowest one's kinetic energy is 73% O and 16% Si, and the highest one's 51% O and 40% B. With the field that a long polar wave brings, the highest frequency in any direction is 1218 cm⁻¹, and that vibration's kinetic energy is 51% O, 33% B and 15% Si."]}, "run_times": {"this_calculation": ["Our DFT code, r²SCAN+rVV10 finite-difference Γ-point phonons with their ground state (52 atoms, 3×3×3 k-mesh): 5.8 min on 16 vCPUs (AMD EPYC).", "Our DFT code, r²SCAN DFPT permittivity and Born charges with their ground state (52 atoms, 3×3×3 k-mesh, further k-points of its own for the field's response): 43 s on 16 vCPUs (AMD EPYC).", "Together these used 1.7 vCPU-hours."]}}